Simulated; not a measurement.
{"formula": "Rb2LiIrH6", "space_group": "P-3m1", "property": "Mössbauer parameters", "of": {"nucleus": "193Ir"}, "method": {"name": "r²SCAN", "program": "dft", "known_error": "These runs use's own PAW data, which differ from the ground state's."}, "notes": ["Spin–orbit coupling is left out, which can move the gradients at and beside Ir. In our tests it moved some heavy elements' by next to nothing, and Bi's in Bi₂Se₃ by over half.", "The remaining notes are on the crystal's structure and ground state.", "The gap in r²SCAN is typically 20 to 30% too narrow, by our tests.", "With spin–orbit coupling a gap in r²SCAN is usually too narrow, so it needn't be nearer the real one than the gap without."], "values": {"sites": {"Ir": {"isomer_shift_mm_per_s": 0.21, "quadrupole_splitting_mm_per_s": 0.03, "Vzz_1e21_V_per_m2": 0.168, "asymmetry": 0, "Vzz_axis": "along c"}}}, "structure": {"cell": {"a": 5.97, "c": 4.928}, "sites": [["Rb", "2d", "1/3", "2/3", 0.2626], ["Li", "1a", 0, 0, 0], ["Ir", "1b", 0, 0, 0.5], ["H", "6i", 0.1327, 0.8673, 0.6975]], "relaxed_in": "r²SCAN", "starting_structure": "a calculated one from the Alexandria database"}, "ground_state": {"method": "r²SCAN", "program": "dft", "energy_above_hull_meV_per_atom": 0, "magnetic_order": "none"}, "notes_on_the_results": {"notes": ["The parameters are for atoms at rest. Velocities are for the γ ray of 73 keV. The splitting has the sign of eQVzz, for the ground level's tabulated quadrupole moment Q of +751 mb (Stone, IAEA, INDC(NDS)-0833, 2021).", "By Löwdin's projections in the DFT code, Ir's d orbitals hold 8.18 electrons, and dxy + dx²−y² − (dxz + dyz)/2 − dz² is +0.03, with z along the axis of Vzz. These counts move charge from anions to cations, so they compare only between sites with like neighbours, and to about 0.03 electron. A positive imbalance makes Vzz more positive, but uneven p orbitals, which aren't counted, often outweigh it.", "The isomer shift is against Ir metal, from the density at the nucleus by a straight line that is fitted to the measured shifts of 7 sites. So few sites make the known error itself unsure, and five of them are complex ions, which we calculated in salts of our own choice."]}, "run_times": {"this_property": ["r²SCAN single point with electric field gradients (10 atoms, 384 k-points): 16 s on 4 vCPUs (Intel Xeon).", "r²SCAN single point (10 atoms, 384 k-points): 9 s on 4 vCPUs (Intel Xeon).", "Together these used 1.7 vCPU-minutes."]}}